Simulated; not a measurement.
{"formula": "Ba3MgRhO6", "space_group": "R-3c", "property": "refractive index and optical absorption", "method": {"name": "r²SCAN by independent particles, moved to HSE06's gap, without excitons, local fields, phonons or spin–orbit coupling", "program": "dft", "known_error": "We have no test on magnets, and in our tests on 54 other crystals with direct gaps over 1.2 eV, it missed the refractive index measured below the gap by 3% on average."}, "notes": ["The onsets share the error of HSE06's gap. In our one test on a magnet of a 4d or 5d metal HSE06's gap was about 2 eV wider than the measured one, and in 44 magnetic insulators of 3d metals it missed by 0.7 eV on average.", "The remaining notes are on the crystal's structure and ground state.", "r²SCAN can choose the wrong magnetic order, or give one to a crystal that really has none."], "caution": "Some of these results are doubtful; see the notes after them.", "values": {"refractive_index_at_long_wavelengths": 2.28, "electronic_permittivity": 5.24, "refractive_index_at_589_nm": 1.59, "refractive_index_at_589_nm_by_polarisation": {"across c": 1.89, "along c": 0.97}, "birefringence_at_long_wavelengths": 0.415, "birefringence_at_589_nm": 0.983, "abbe_number": null, "onset_of_direct_absorption_at_1_per_μm_eV": 1.7, "onset_above_band_gap_eV": 0.13, "onset_of_direct_absorption_at_10_per_μm_eV": 1.84, "direct_absorption_at_589_nm_per_μm": 25, "efficiency_of_an_ideal_solar_cell_0.5_μm_thick_by_direct_absorption_percent": 19.8}, "structure": {"cell": {"a": 10.175, "c": 11.232}, "sites": [["Ba", "18e", 0.3642, 0, 0.25], ["Mg", "6a", 0, 0, 0.25], ["Rh", "6b", 0, 0, 0], ["O", "36f", 0.0184, 0.1623, 0.3853]], "relaxed_in": "r²SCAN", "starting_structure": "a guess, made by putting other elements into another crystal's structure, and relaxing or resizing it with learned potentials"}, "ground_state": {"method": "r²SCAN", "program": "dft", "energy_above_hull_meV_per_atom": 0, "magnetic_order": "ferromagnetic", "kind_of_order_is_decided_in_this_method": false}, "notes_on_the_results": {"notes": ["Every transition is moved up by 1.42 eV, which makes the least direct gap 1.69 eV, as in HSE06. The band gap in HSE06 is 1.58 eV, and without phonons nothing is absorbed between the two.", "The transition across r²SCAN's least direct gap, at Γ, is forbidden or nearly so: its Kane energy 2|p|²/m is under 0.01 eV. No transition at that point up to 3.0 eV higher has a mean Kane energy of 1 eV.", "The polarisations' onsets lie close together: their spread, from where one reaches 1 per μm to where all do, is 0.03 eV.", "Up to 9 eV, the mean ε₂, smoothed, has 5 peaks, of which the lowest in energy and the most prominent are 7.0 at 2.0 eV, 1.5 at 3.3 eV, 5.5 at 6.0 eV and 6.9 at 7.4 eV.", "Light of 589 nm lies above the direct gap, so the index there is the real part of a complex one, which we haven't tested and which can change fast with the wavelength. The mean index doesn't rise from 656 nm to 486, where it is 3.34 and 1.97, so it has no Abbe number.", "The mean indices, the absorption, its onsets and the efficiency are from n and k averaged over the three principal polarisations, whose permittivities are the eigenvalues of the complex tensor. The electronic permittivity is the mean of those eigenvalues in the static limit, and so needn't be the mean index squared. At 589 nm the three polarisations have indices of 0.98, 1.83 and 1.95, and coefficients 4πk/λ of 65, 4.8 and 4.7 per μm. The calculated state has less symmetry than the space group, so the principal polarisations aren't those that the space group singles out, and this spectrum is that of one domain. A figure across c is from ε averaged over that plane. Where the polarisations differ much, a real film or powder can be far from their mean, depending on its grains' size and orientation. For the first polarisation, ε₁ is negative, and a flat face would reflect 71% of the light, so the coefficient says how fast light dies away inside the crystal, and not how much of a beam is absorbed. Strong transitions at lower photon energies push at least one polarisation's ε₁ near or below zero there. Local fields and those transitions' lifetimes would move and weaken that resonance, so the values at this wavelength are only rough.", "Sunlight (AM1.5G) offers 26.2 mA/cm² above the band gap of 1.58 eV, of which a film 500 nm thick on a mirror, with no reflection at its front, absorbs 17.0 by direct transitions. With only the radiative loss of a perfect absorber with that gap, a film's efficiency would be 19.8%. That is as uncertain as the absorption near the edge.", "The shift exceeds the gap that it corrects, so the strength of the absorption near the edge is uncertain. Where that absorption is strong, the index is uncertain too, even at long wavelengths. In a magnet one shift for all transitions is crude, and those within an ion's own shell, which colour many such crystals, are missing. Its magnetic order, with its orbitals, has less symmetry than the given structure, and so adds to any difference between polarisations. Domains, or warmth, would average that part out.", "The order of its orbitals, or a slight distortion, splits polarisations that the given structure makes alike, so the spread of the onsets is unsure, and the birefringence may owe something to that order.", "HSE06 can hold up moments and open a false gap in a compound of a 4d or 5d metal that is really a metal, as many ruthenates and molybdates are.", "The remaining notes are on the crystal's structure and ground state.", "The magnetic order is undecided, since the lowest states are too close to rank with confidence.", "A distortion to a lower symmetry strains the crystal by up to 1.1% and shifts atoms by up to 0.04 Å, which is averaged out in the structure that is given.", "Without a U, the gap in r²SCAN of a compound with moments on an open d shell can be several times too narrow.", "The ground state leaves out spin–orbit coupling, which is strong on Rh, and can change or remove the moments, and with them the order and any gap."]}, "run_times": {"this_property": ["HSE06 single point with band energies (22 atoms, 3×3×3 k-mesh, bands at 6 k-points, spin-polarised): 1.7 min on 16 vCPUs (AMD EPYC).", "r²SCAN single point with independent-particle optics, 2 runs (22 atoms, 128 k-points, spin-polarised): 69 s (1 k-point for the optics, 66 empty bands) and 43 min (110 empty bands) on 16 vCPUs (AMD EPYC).", "Together these used 12 vCPU-hours."]}}